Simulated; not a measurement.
{"material": "amorphous Zr₀.₉Dy₀.₁O₁.₉₅ on 4H-SiC", "family": "amorphous insulators on GaN and silicon carbide", "design": {"channel": "4H-SiC", "host": "Zr", "guest": "Dy", "share": 0.1, "nitrogen": 0}, "what": "one cell of amorphous Zr₀.₉Dy₀.₁O₁.₉₅", "formula": "Dy4Zr31O68", "method": "Quenched from the melt with the learned potential PET-MAD, which also gave the vibrations, and relaxed with its cell in r²SCAN (our DFT code). The gap with vibrations is from one snapshot, so its difference from the gap at rest is noisy. A gap is at Γ. It passes over one filled level for every 20 anions, and up to as many empty ones that are spread over fewer than ten atoms. The optical permittivity is from r²SCAN in VASP.", "check_against_measurements": {"summary": "Barriers for holes were compared with 18 photoemission values from three groups, mostly of simple oxides on GaN. A change of insulator within one group's values was 0.63 eV off, against 1.03 eV for predicting no change, but among the metal oxides alone it was hardly better than predicting no change. Barriers for electrons failed the same check (1.6 eV off, no better than no change), and oxynitrides, the interface's own dipole and the other properties are unchecked.", "properties": {"barrier for holes": {"bar": "missed, with an error in a change of 0.63 eV, where 0.5 was allowed and predicting no change gives 1.03", "least_change_taken_as_resolved": "0.65 eV"}}, "failed": {"barrier for electrons": "an error in a change of 1.63 eV, against a bar of 0.50 and 1.60 for predicting no change"}}, "known_limit": "Against 12 measured cases on GaN and SiC, ten of this method's conduction edges were within about 0.8 eV, as often high as low. MgO's was about 3 eV too low, and that of an oxide of Al and Ti 1.5 eV too high. So a change in the barrier for electrons between insulators was no better than predicting none. Where our DFT code holds a lanthanide's 4f shell in the core, it uses pslibrary's PAW files with an added f projector. That projector was set by agreement with VASP, so a repeat in VASP isn't wholly independent.", "caveats": ["The learned potential treated Dy as Y. DFT has Dy with its 4f shell in the core, so the edges leave out any 4f levels.", "By our own rule, a cell is partly crystallised if its cations' strongest Bragg peak is over half a perfect crystal's. Glassy ones have 0.15 to 0.4 of it, and some lie between.", "The hybrid's gaps of these glasses can miss those of real films by about 2 eV either way. Silica's is 9.9 eV against a measured 8.9 (Afanas'ev and Stesmans, 2000), and MgO's barriers on GaN are 2.3 eV for holes and 0.1 for electrons, against a measured 1.2 and 2.8 (Supardan and colleagues, 2019)."], "quench_ps": 13.8, "partly_crystallised": false, "density_g_cm3": 5.6, "optical_permittivity_zz": 4.431, "gap_ev": {"r2scan": 4.022, "hse06": 5.089, "dielectric_dependent_pbe0": 5.627, "dielectric_dependent_pbe0_with_vibrations": 5.402}, "cations": {"Dy": {"anions_around": 7.0, "median_bond_angstrom": 2.322}, "Zr": {"anions_around": 6.452, "median_bond_angstrom": 2.136}}, "largest_force_left_ev_angstrom": 0.022, "structure_from_learned_potential": {"lattice_angstrom": [[11.085, 0.0, 0.0], [0.0, 11.085, 0.0], [0.0, 0.0, 11.085]], "sites_fractional": [["Dy", 0.9963, 0.1506, 0.6603], ["Zr", 0.8979, 0.9209, 0.1838], ["O", 0.0956, 0.8099, 0.9182], ["O", 0.1192, 0.1508, 0.317], ["O", 0.0235, 0.2015, 0.0397], ["O", 0.5728, 0.7747, 0.2579], ["O", 0.9474, 0.5832, 0.0334], ["Zr", 0.7787, 0.5416, 0.9528], ["O", 0.7643, 0.8909, 0.7878], ["O", 0.1855, 0.1417, 0.6174], ["Dy", 0.1092, 0.7342, 0.1047], ["O", 0.8825, 0.2742, 0.4111], ["Zr", 0.3939, 0.717, 0.2708], ["O", 0.5611, 0.0149, 0.7925], ["Zr", 0.5122, 0.2618, 0.9119], ["Zr", 0.6889, 0.0171, 0.9231], ["Zr", 0.2339, 0.7658, 0.7796], ["O", 0.7043, 0.8542, 0.5524], ["O", 0.1191, 0.5898, 0.8144], ["O", 0.7285, 0.6394, 0.1143], ["Zr", 0.1597, 0.5009, 0.4239], ["O", 0.3937, 0.7735, 0.0858], ["Zr", 0.4072, 0.9476, 0.0165], ["O", 0.4505, 0.4334, 0.6573], ["O", 0.1249, 0.2987, 0.8151], ["Zr", 0.5808, 0.8873, 0.4095], ["O", 0.2113, 0.5695, 0.0615], ["O", 0.3305, 0.9177, 0.8542], ["O", 0.8768, 0.3737, 0.9146], ["O", 0.7094, 0.2017, 0.9639], ["O", 0.2328, 0.3578, 0.5088], ["Dy", 0.2871, 0.3246, 0.7038], ["O", 0.2061, 0.421, 0.269], ["Zr", 0.5058, 0.5501, 0.7972], ["O", 0.3909, 0.3985, 0.8867], ["Zr", 0.1652, 0.1617, 0.9305], ["Zr", 0.7668, 0.3067, 0.7723], ["O", 0.2539, 0.0567, 0.0561], ["O", 0.3391, 0.1894, 0.2791], ["O", 0.5849, 0.6444, 0.6613], ["O", 0.7498, 0.4937, 0.3433], ["Zr", 0.6903, 0.0259, 0.6444], ["Zr", 0.2317, 0.8158, 0.4767], ["O", 0.9681, 0.3838, 0.1666], ["O", 0.2686, 0.6387, 0.3971], ["O", 0.4613, 0.5471, 0.2196], ["Zr", 0.6104, 0.4239, 0.2452], ["O", 0.7508, 0.4254, 0.1092], ["O", 0.9867, 0.5281, 0.3587], ["O", 0.0588, 0.852, 0.4333], ["O", 0.975, 0.8214, 0.6912], ["O", 0.1692, 0.6964, 0.6098], ["Zr", 0.2276, 0.0038, 0.2409], ["O", 0.8449, 0.9357, 0.0051], ["Zr", 0.3578, 0.4647, 0.0717], ["Zr", 0.8642, 0.4288, 0.496], ["O", 0.0677, 0.9384, 0.155], ["O", 0.6821, 0.1669, 0.5276], ["O", 0.8635, 0.107, 0.1967], ["Zr", 0.1188, 0.2854, 0.1947], ["O", 0.4936, 0.326, 0.1076], ["O", 0.8561, 0.6713, 0.5581], ["Zr", 0.9561, 0.9039, 0.8522], ["O", 0.2339, 0.8149, 0.2582], ["O", 0.4217, 0.8059, 0.4302], ["O", 0.8764, 0.0242, 0.5602], ["O", 0.2826, 0.8898, 0.6406], ["O", 0.5147, 0.105, 0.0247], ["Zr", 0.5555, 0.3163, 0.5616], ["Zr", 0.5761, 0.714, 0.0597], ["Zr", 0.8396, 0.2621, 0.0855], ["O", 0.4859, 0.5699, 0.9914], ["O", 0.0318, 0.4845, 0.5696], ["O", 0.533, 0.3353, 0.3808], ["O", 0.6568, 0.6722, 0.8845], ["O", 0.4064, 0.1931, 0.5805], ["O", 0.413, 0.9821, 0.2041], ["O", 0.3525, 0.1691, 0.8304], ["O", 0.5189, 0.982, 0.5696], ["O", 0.6862, 0.2419, 0.2299], ["O", 0.5901, 0.241, 0.7438], ["Zr", 0.0094, 0.6253, 0.6768], ["Zr", 0.7319, 0.7192, 0.7037], ["Dy", 0.0737, 0.451, 0.946], ["Zr", 0.8793, 0.555, 0.2136], ["O", 0.808, 0.9311, 0.3495], ["O", 0.601, 0.0504, 0.3318], ["O", 0.5904, 0.8879, 0.0077], ["O", 0.709, 0.4108, 0.6035], ["O", 0.8564, 0.601, 0.7877], ["O", 0.2236, 0.3198, 0.0436], ["Zr", 0.4999, 0.1533, 0.2126], ["Zr", 0.392, 0.0276, 0.6957], ["O", 0.6447, 0.4262, 0.8683], ["O", 0.8041, 0.1181, 0.7733], ["Zr", 0.2616, 0.1804, 0.4556], ["O", 0.9367, 0.7387, 0.2109], ["Zr", 0.8992, 0.852, 0.5014], ["Zr", 0.7756, 0.1346, 0.3626], ["O", 0.0529, 0.0503, 0.8278], ["O", 0.3672, 0.6643, 0.8024], ["O", 0.269, 0.9973, 0.4226], ["O", 0.9046, 0.3175, 0.6559]]}, "structure_after_r2scan": {"lattice_angstrom": [[11.048, -0.113, -0.147], [-0.113, 11.171, 0.103], [-0.147, 0.103, 10.974]], "sites_fractional": [["Dy", 0.0002, 0.1546, 0.6623], ["Zr", 0.9024, 0.9202, 0.1846], ["O", 0.0979, 0.8108, 0.9203], ["O", 0.116, 0.1435, 0.3163], ["O", 0.0214, 0.202, 0.0415], ["O", 0.5717, 0.7712, 0.2591], ["O", 0.9506, 0.5843, 0.0347], ["Zr", 0.7767, 0.5457, 0.9497], ["O", 0.763, 0.8944, 0.7859], ["O", 0.1974, 0.1215, 0.6277], ["Dy", 0.1101, 0.7312, 0.105], ["O", 0.892, 0.2725, 0.4131], ["Zr", 0.3924, 0.709, 0.2711], ["O", 0.5609, 0.0225, 0.794], ["Zr", 0.5138, 0.2586, 0.9129], ["Zr", 0.693, 0.0181, 0.9219], ["Zr", 0.235, 0.7633, 0.7809], ["O", 0.7014, 0.8625, 0.5506], ["O", 0.1149, 0.5956, 0.8173], ["O", 0.7286, 0.6399, 0.1125], ["Zr", 0.1562, 0.4969, 0.4346], ["O", 0.3934, 0.7735, 0.0853], ["Zr", 0.4103, 0.9495, 0.0201], ["O", 0.4474, 0.4338, 0.6475], ["O", 0.1245, 0.2962, 0.8122], ["Zr", 0.5756, 0.8877, 0.4053], ["O", 0.215, 0.5675, 0.0665], ["O", 0.3329, 0.9152, 0.8548], ["O", 0.8771, 0.38, 0.9143], ["O", 0.7115, 0.2043, 0.9598], ["O", 0.2043, 0.341, 0.5216], ["Dy", 0.2912, 0.3167, 0.7067], ["O", 0.2049, 0.4131, 0.2854], ["Zr", 0.5045, 0.5489, 0.7909], ["O", 0.3921, 0.3962, 0.8825], ["Zr", 0.1618, 0.164, 0.9366], ["Zr", 0.7668, 0.3073, 0.7732], ["O", 0.2584, 0.0557, 0.0556], ["O", 0.3354, 0.184, 0.2799], ["O", 0.5822, 0.6442, 0.6525], ["O", 0.7517, 0.4919, 0.3439], ["Zr", 0.6846, 0.031, 0.6423], ["Zr", 0.2308, 0.8105, 0.4723], ["O", 0.9704, 0.3834, 0.1685], ["O", 0.2673, 0.633, 0.3975], ["O", 0.4631, 0.5438, 0.2174], ["Zr", 0.6129, 0.4226, 0.2415], ["O", 0.7524, 0.4279, 0.108], ["O", 0.9904, 0.5276, 0.3589], ["O", 0.057, 0.8561, 0.429], ["O", 0.9809, 0.833, 0.689], ["O", 0.1649, 0.694, 0.6065], ["Zr", 0.2301, 0.0024, 0.2412], ["O", 0.8476, 0.9348, 0.0048], ["Zr", 0.3609, 0.4638, 0.0664], ["Zr", 0.8637, 0.4226, 0.4967], ["O", 0.0716, 0.938, 0.1519], ["O", 0.6815, 0.1739, 0.5273], ["O", 0.8634, 0.1062, 0.1982], ["Zr", 0.1195, 0.2847, 0.1991], ["O", 0.4947, 0.3256, 0.1051], ["O", 0.8529, 0.6846, 0.5566], ["Zr", 0.9581, 0.9027, 0.8541], ["O", 0.2357, 0.8126, 0.2586], ["O", 0.4199, 0.801, 0.4288], ["O", 0.8744, 0.0381, 0.5469], ["O", 0.2868, 0.88, 0.6387], ["O", 0.5199, 0.1059, 0.033], ["Zr", 0.5538, 0.3177, 0.5578], ["Zr", 0.575, 0.7145, 0.0584], ["Zr", 0.8387, 0.2642, 0.0897], ["O", 0.4869, 0.5703, 0.9871], ["O", 0.0233, 0.49, 0.5767], ["O", 0.5301, 0.3274, 0.3721], ["O", 0.6539, 0.6755, 0.88], ["O", 0.4058, 0.1964, 0.5758], ["O", 0.418, 0.981, 0.2111], ["O", 0.3558, 0.1668, 0.8347], ["O", 0.5135, 0.984, 0.5691], ["O", 0.6917, 0.2446, 0.2312], ["O", 0.588, 0.2458, 0.7416], ["Zr", 0.0035, 0.6331, 0.6749], ["Zr", 0.7263, 0.7253, 0.7], ["Dy", 0.0721, 0.4521, 0.9454], ["Zr", 0.8808, 0.5562, 0.2125], ["O", 0.8095, 0.9279, 0.3454], ["O", 0.608, 0.0525, 0.3351], ["O", 0.5914, 0.8883, 0.0065], ["O", 0.71, 0.4124, 0.6019], ["O", 0.8544, 0.6123, 0.7884], ["O", 0.2222, 0.3219, 0.0463], ["Zr", 0.5021, 0.1568, 0.2198], ["Zr", 0.3841, 0.0264, 0.6924], ["O", 0.6453, 0.4297, 0.8655], ["O", 0.8039, 0.1201, 0.7726], ["Zr", 0.2547, 0.1751, 0.4566], ["O", 0.9387, 0.7386, 0.2088], ["Zr", 0.9003, 0.8604, 0.5017], ["Zr", 0.7858, 0.1287, 0.3686], ["O", 0.0499, 0.0529, 0.8325], ["O", 0.3667, 0.6601, 0.7966], ["O", 0.2697, 0.9944, 0.4255], ["O", 0.9045, 0.3156, 0.6586]]}, "run_times": ["r²SCAN and HSE06 on the channel's crystal in our DFT code (8 atoms): 8 s on 16 vCPUs (Intel Xeon).", "melt, quench and vibrations of the glass with PET-MAD, 6 runs (103 atoms): 957 to 1,817 s each on 4 vCPUs (AMD EPYC, Intel Xeon).", "r²SCAN relaxation of the glass in our DFT code, 6 runs (103 atoms): 109 to 394 s each on 16 vCPUs (AMD EPYC, Intel Xeon).", "levels of the glass in our DFT code, once with HSE06 and twice with dielectric-dependent PBE0, 6 runs (103 atoms): 258 to 409 s each on 16 vCPUs (AMD EPYC, Intel Xeon).", "melt and quench of the insulator on the channel with PET-MAD, 10 runs (283 atoms): 1,146 to 1,542 s each on 16 vCPUs (AMD EPYC).", "r²SCAN relaxation of the stack in our DFT code, 10 runs (379 atoms): 193 to 1,032 s each on 16 vCPUs (AMD EPYC, Intel Xeon)."]}